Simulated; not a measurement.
{"formula": "Ca5Sn2As6", "space_group": "Pbam", "property": "Bader charges", "method": {"name": "r²SCAN+rVV10, with Bader's analysis of the density", "program": "our DFT code", "known_error": "In our tests on over 100 crystals, our DFT code's and VASP's mean charges of an element differed by 0.01 e in the median, and by about 0.3 e at most, in perchlorates, where our DFT code's match a calculation with all the electrons."}, "notes": ["Sites are numbered by element in the order of the structure's list, and are given only where an element's atoms differ by 0.05 e or more.", "A Bader charge is not an oxidation state: in a salt it's usually smaller, and in an alloy it also counts how the atoms share the space.", "Our own script averages the atoms' charges, and gives any maximum of the density on a bond between two like atoms of a non-metal or metalloid to those atoms.", "The values leave out spin–orbit coupling.", "The remaining notes are on the crystal's structure and ground state.", "A crystal with this formula and space group has been made, but this one began from another, predicted structure, and needn't have the same arrangement of atoms."], "caution": "The crystal's structure or ground state is in some doubt; see the notes after the results.", "structure": {"cell": {"a": 11.37, "b": 14.124, "c": 4.129}, "sites": [["Ca", "2a", 0, 0, 0], ["Ca", "4g", 0.0722, 0.2482, 0], ["Ca", "4g", 0.1596, 0.5134, 0], ["Sn", "4h", 0.1776, 0.7252, 0.5], ["As", "4g", 0.1826, 0.8416, 0], ["As", "4h", 0.0006, 0.6109, 0.5], ["As", "4h", 0.1522, 0.0979, 0.5]], "relaxed_in": "r²SCAN+rVV10", "starting_structure": "a calculated one from the Alexandria database"}, "values": {"mean_charges_e": {"Ca": 1.44, "Sn": 0.6, "As": -1.4}, "charges_of_unlike_sites_e": {"As1": -1.17, "As2": -1.44, "As3": -1.58}, "mean_basin_volumes_Å3": {"Ca": 14.5, "Sn": 23.3, "As": 35.4}}, "ground_state": {"method": "r²SCAN+rVV10", "program": "our DFT code", "energy_above_hull_meV_per_atom": 11, "magnetic_order": "none"}, "notes_on_the_results": {"notes": ["The remaining notes are on the crystal's structure and ground state.", "The crystal lies 11 meV per atom above another structure of this formula, one from the Materials Project in space group Pbam too but with its atoms arranged differently.", "The ground state's band edges weren't searched for again with spin–orbit coupling, so its gap with that may be too wide.", "In r²SCAN+rVV10, a gap as narrow as this crystal's is often half the real one, or less."]}, "run_times": {"this_property": ["Our DFT code, r²SCAN+rVV10 single point with Bader charges (26 atoms, 56 k-points): 32 s on 16 vCPUs (Intel Xeon)."]}}